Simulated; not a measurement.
{"formula": "La2Pt4AlSi3", "space_group": "P-4m2", "property": "electric field gradients and quadrupole couplings", "method": {"name": "r²SCAN", "program": "dft", "known_error": "In our tests on 74 crystals, 83 quadrupole couplings of various elements lay typically 10% from the measured ones, and within 25% four times in five, though small ones can be far off."}, "notes": ["Spin–orbit coupling is left out, which can move the gradients at and beside Pt. In our tests it moved some heavy elements' by next to nothing, and Bi's in Bi₂Se₃ by over half."], "caution": "Some of these results are doubtful; see the notes after them.", "structure": {"cell": {"a": 4.295, "c": 10.051}, "sites": [["La", "2g", 0, 0.5, 0.2516], ["Pt", "1a", 0, 0, 0], ["Pt", "1b", 0.5, 0.5, 0], ["Pt", "2g", 0, 0.5, 0.6301], ["Al", "1c", 0.5, 0.5, 0.5], ["Si", "1d", 0, 0, 0.5], ["Si", "2g", 0, 0.5, 0.8737]], "relaxed_in": "r²SCAN", "starting_structure": "a calculated one from the Alexandria database"}, "values": {"sites": null}, "ground_state": {"method": "r²SCAN", "program": "dft", "energy_above_hull_meV_per_atom": 0, "magnetic_order": "none"}, "notes_on_the_results": {"notes": ["The gradients are for atoms at rest. Vzz is the tensor's principal value of largest size, in 10²¹ V/m², and η its asymmetry. A site's number counts its element's sites in the structure's order. None is given as a value, since a gradient at Pt didn't settle.", "At Pt1, Vzz = +0.90 along c and η = 0. A coarser mesh of k-points changes it by 14%.", "The gradient at Pt2 didn't settle, since its Vzz of about +0.47 changes by 0.27 on a coarser mesh of k-points.", "At Pt3, Vzz = +8.22 at right angles to c and η = 0.85.", "By Löwdin's projections, Pt1's d orbitals hold 8.98 electrons, and dxy + dx²−y² − (dxz + dyz)/2 − dz² is −0.01, with z along the axis of Vzz; Pt3's d orbitals hold 8.96 electrons, and dxy + dx²−y² − (dxz + dyz)/2 − dz² is −0.02, with z along the axis of Vzz. These counts move charge from anions to cations, so they compare only between sites with like neighbours, and to about 0.03 electron. A positive imbalance makes Vzz more positive, but uneven p orbitals, which aren't counted, often outweigh it.", "Vzz at other sites: La +6.32, Al −1.49, Si1 −1.48, Si2 −0.49.", "At another element's site that isn't called unsure, a coarser mesh of k-points may change the gradient by up to a quarter, or by 0.04 × 10²¹ V/m² where it is small."]}, "run_times": {"this_property": ["r²SCAN single point with electric field gradients (10 atoms, 2,250 k-points, 800 eV cutoff): 2.4 min on 16 vCPUs (AMD EPYC).", "r²SCAN single point with electric field gradients (10 atoms, 968 k-points, 800 eV cutoff): 1.9 min on 4 vCPUs (AMD EPYC).", "r²SCAN single point (10 atoms, 486 k-points): 30 s on 4 vCPUs (AMD EPYC).", "Together these used 48 vCPU-minutes."]}}